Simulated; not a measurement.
{"formula": "LuCrO3", "space_group": "Pnma", "property": "dielectric response", "method": {"name": "r²SCAN+U (U = 1 eV on Cr) finite displacements for the vibrations and the Born charges, by forces and Berry phases, and HSE06 perturbation theory for the electronic permittivity, at 0 K, in its magnetic order", "program": "dft", "known_error": "In our tests of this method on magnetic insulators in which HSE06 gave a value, most of them with a U, the electronic permittivity was typically 5% from the measured one (12 crystals, whose mean errors reached 10%), and the static one typically 7% (15, many measured at room temperature, whose mean errors reached 21%)."}, "notes": ["Perturbation theory here doesn't take r²SCAN with spin, so the electronic permittivity is HSE06's, on the same structure.", "The indices and the reflectance, at normal incidence, hold well below the gap and above the vibrations, and the polarisability is by Clausius and Mossotti's relation. A single permittivity is a mean over directions, and the single index and the reflectance follow from the mean electronic permittivity. The principal indices are listed lowest first, and the birefringence is their spread.", "Tensors have x along a and y in the plane of a and b, and a Born tensor is that of the atom at its site's listed position, with a row for each direction of the field. An element's sites are numbered in the structure's order.", "The listed frequencies are harmonic, at Γ and transverse, with each degenerate set given once. Stability away from Γ wasn't calculated.", "The remaining notes are on the crystal's structure and ground state.", "In our tests on oxides, the gap in r²SCAN with a U missed measured ones by 0.5 eV on average, and was about as often too wide as too narrow.", "r²SCAN+U can choose the wrong magnetic order, or give one to a crystal that really has none."], "structure": {"cell": {"a": 5.502, "b": 7.485, "c": 5.167}, "sites": [["Lu", "4c", 0.0716, 0.25, 0.479], ["Cr", "4a", 0, 0, 0], ["O", "4c", 0.4566, 0.25, 0.6185], ["O", "8d", 0.1952, 0.5597, 0.6893]], "relaxed_in": "r²SCAN+U (U = 1 eV on Cr)", "starting_structure": "a calculated one from the Materials Project"}, "values": {"static_permittivity": 15.6, "electronic_permittivity": 4.61, "ionic_permittivity": 11.0, "refractive_index": 2.15, "principal_refractive_indices": [2.127, 2.146, 2.168], "birefringence": 0.04, "reflectance_below_the_gap": 0.133, "electronic_polarisability_Å3_per_formula_unit": 6.94, "static_permittivity_tensor": [[14.0, 0, 0], [0, 16.9, 0], [0, 0, 15.9]], "electronic_permittivity_tensor": [[4.7, 0, 0], [0, 4.53, 0], [0, 0, 4.61]], "born_charges_e": [{"site": "Lu", "mean": 3.81, "tensor": [[3.93, 0, 0.16], [0, 3.57, 0], [0.2, 0, 3.94]]}, {"site": "Cr", "mean": 3.37, "tensor": [[3.5, -0.1, -0.06], [-0.19, 3.35, -0.22], [0.25, 0.26, 3.27]]}, {"site": "O1", "mean": -2.39, "tensor": [[-1.84, 0, -0.4], [0, -3.1, 0], [-0.33, 0, -2.23]]}, {"site": "O2", "mean": -2.4, "tensor": [[-2.79, 0.17, 0.57], [0.14, -1.91, -0.05], [0.57, -0.12, -2.49]]}], "infrared_active_frequencies_cm-1": [117, 133, 162, 182, 207, 211, 288, 323, 334, 336, 348, 369, 375, 382, 412, 433, 461, 487, 505, 531, 548, 554, 555, 578, 581], "permittivity_that_each_adds": [0.1, 0.01, 2.35, 1.96, 0.06, 0.89, 0.12, 0.01, 0.01, 0.47, 0.54, 0.01, 0.03, 0.11, 1.01, 0.26, 0.71, 0.79, 0.53, 0.01, 0.01, 0.43, 0.26, 0.08, 0.24], "other_optical_frequencies_cm-1": [79, 107, 112, 118, 130, 135, 163, 182, 255, 260, 285, 293, 322, 343, 352, 374, 389, 412, 445, 450, 490, 507, 515, 536, 559, 561, 564, 565, 576, 666, 689, 701], "highest_polar_longitudinal_frequency_cm-1": 735}, "measured": ["Measured: static permittivity 20 (polycrystal, impedance spectroscopy)."], "ground_state": {"method": "r²SCAN+U", "program": "dft", "energy_above_hull_meV_per_atom": 0, "magnetic_order": "antiferromagnetic"}, "notes_on_the_results": {"notes": ["Of the 11.0 that the ions add to the mean permittivity, 2.35 comes from the vibration at 162 cm⁻¹ (kinetic energy 49% O, 27% Lu and 24% Cr), 1.96 from that at 182 cm⁻¹ (35% O, 33% Lu and 32% Cr) and 1.01 from that at 412 cm⁻¹ (54% O and 45% Cr). The polar vibrations' mean frequency, weighted by what each adds and taken over inverse squares, is 232 cm⁻¹.", "The lowest optical vibration's kinetic energy is 83% Lu and 11% O, and the highest one's 100% O.", "The structure's symmetry forbids piezoelectricity.", "For comparison, the crystal was relaxed again and calculated wholly in PBEsol, with a U of 2.8 eV on Cr. Its volume there is 1.0% smaller. Its gap on the k-mesh is then 2.67 eV. That gives a mean electronic permittivity of 5.51 and a static one of 16.6, with the lowest vibration at 76 cm⁻¹. That relaxation, and any run in PBEsol with phonons or Berry phases, count in this record's times, but not in its values."]}, "run_times": {"this_property": ["r²SCAN+U finite-difference Γ-point phonons with their ground state (20 atoms, 54 k-points, spin-polarised): 4.7 min on 16 vCPUs (AMD EPYC).", "r²SCAN+U single point with Berry-phase polarisation (20 atoms, 60 k-points, spin-polarised): 30 s on 4 vCPUs (AMD EPYC).", "r²SCAN+U single point with Berry-phase polarisation, 17 runs (20 atoms, 60 k-points, spin-polarised): 16 to 26 s each on 16 vCPUs (AMD EPYC), summing to 6.3 min.", "HSE06 single point (20 atoms, 18 k-points, spin-polarised): 31 s on 16 vCPUs (AMD EPYC).", "HSE06 DFPT permittivity and Born charges with their ground state (20 atoms, 18 k-points, further k-points of its own for the field's response, spin-polarised): 8.2 min on 16 vCPUs (AMD EPYC).", "PBEsol+U single point (20 atoms, 54 k-points, spin-polarised): 19 s on 4 vCPUs (AMD EPYC).", "PBEsol+U single point (20 atoms, 200 k-points, spin-polarised): 19 s on 16 vCPUs (AMD EPYC).", "PBEsol+U relaxation (20 atoms, 54 k-points, spin-polarised, 5 steps): 13 s on 16 vCPUs (AMD EPYC).", "PBEsol+U single point with band energies, 2 runs (20 atoms, 200 k-points, spin-polarised): 28 s (bands at 56 k-points) and 32 s (bands at 101 k-points) on 16 vCPUs (AMD EPYC).", "PBEsol+U DFPT Γ-point phonons, permittivity and Born charges with their ground state (20 atoms, 72 k-points, further k-points of its own for the field's response, spin-polarised): 3.2 min on 16 vCPUs (AMD EPYC).", "Together these used 6.6 vCPU-hours."]}}